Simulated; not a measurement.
{"formula": "C7H3NO5W", "space_group": "P2_1/c", "property": "Bader charges", "method": {"name": "r²SCAN+rVV10, with Bader's analysis of the density", "program": "our DFT code", "known_error": "In our tests on over 100 crystals, our DFT code's and VASP's mean charges of an element differed by 0.01 e in the median, and by about 0.3 e at most, in perchlorates, where our DFT code's match a calculation with all the electrons."}, "notes": ["Sites are numbered by element in the order of the structure's list, and are given only where an element's atoms differ by 0.05 e or more.", "A Bader charge is not an oxidation state: in a salt it's usually smaller, and in an alloy it also counts how the atoms share the space.", "Our own script averages the atoms' charges, and gives any maximum of the density on a bond between two like atoms of a non-metal or metalloid to those atoms.", "The values leave out spin–orbit coupling.", "The remaining notes are on the crystal's structure and ground state.", "In a crystal of molecules, the gap in r²SCAN+rVV10 was typically 35 to 45% narrower than by G₀W₀ in our tests."], "values": {"mean_charges_e": {"W": 1.7, "C": 0.77, "O": -1.2, "N": -1.42, "H": 0.11}, "charges_of_unlike_sites_e": {"C1": 0.9, "C2": 0.78, "C3": 0.86, "C4": 0.08, "C5": 0.85, "C6": 0.91, "C7": 1.0, "O1": -1.18, "O2": -1.23, "O3": -1.19, "O4": -1.21, "O5": -1.18}, "mean_basin_volumes_Å3": {"W": 13.2, "C": 11.1, "O": 19.2, "N": 18.6, "H": 6.3}}, "structure": {"cell": {"a": 5.501, "b": 13.233, "c": 13.007, "beta": 102.12}, "sites": [["W", "4e", 0.1724, 0.1246, 0.2989], ["C", "4e", 0.0208, 0.1196, 0.4302], ["C", "4e", 0.0692, 0.5223, 0.2704], ["C", "4e", 0.0694, 0.7362, 0.2615], ["C", "4e", 0.2321, 0.6312, 0.5436], ["C", "4e", 0.3117, 0.1295, 0.1667], ["C", "4e", 0.4193, 0.0126, 0.3604], ["C", "4e", 0.4156, 0.7045, 0.5896], ["O", "4e", 0.0703, 0.6172, -0.0017], ["O", "4e", 0.2103, 0.0367, 0.814], ["O", "4e", 0.2112, 0.7029, 0.7971], ["O", "4e", 0.3775, 0.1296, 0.0882], ["O", "4e", 0.4439, 0.05, 0.6058], ["N", "4e", 0.4398, 0.2361, 0.3732], ["H", "4e", 0.0761, 0.6323, 0.5835], ["H", "4e", 0.165, 0.6485, 0.4604], ["H", "4e", 0.3162, 0.5561, 0.5504]], "relaxed_in": "r²SCAN+rVV10", "starting_structure": "a measured one from the Crystallography Open Database"}, "ground_state": {"method": "r²SCAN+rVV10", "program": "our DFT code", "energy_above_hull_meV_per_atom": 441, "magnetic_order": "none"}, "notes_on_the_results": {"notes": ["The basins leave out 3% of the cell, where the density is under 0.001 electrons per bohr³."]}, "run_times": {"this_property": ["Our DFT code, r²SCAN+rVV10 single point with Bader charges (68 atoms, 48 k-points): 75 s on 16 vCPUs (Intel Xeon)."]}}